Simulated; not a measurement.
{"formula": "Ba6PtRu2O12Cl2", "space_group": "P-3m1", "property": "surface energy and band edges", "of": {"face": "(1 0 -1 0)", "termination": "Ba3OCl, with O at 0.14 Å beneath it as cut"}, "method": {"name": "r²SCAN on a slab, with HSE06 for the band edges that are marked so", "program": "dft", "known_error": "Magnets with a gap are untested, and on ten faces of other crystals ionisation energies were on average 0.8 eV too low in r²SCAN and 0.4 eV off in HSE06, and up to 1.7 and 1.1 too low."}, "notes": ["The slab was started in the crystal's magnetic order, and no other was tried at the face.", "The band edges are the crystal's own, and leave out the face's states in the gap.", "The moments are sizes, for each element's outermost atoms, however deep those lie. Each is within a sphere whose radius is about 0.4 of its atom's shortest bond, so a change in that bond at the face changes the value by that alone.", "The cut breaks 18.1 Ba–O (2.54 to 3.13 Å) and 4.5 Ba–Cl (3.48 Å) bonds per nm², for the two new faces together.", "The slab's atoms weren't shaken in DFT, so any distortion that orders the orbitals at the face may have been missed. In our tests with a U on six faces whose ions have a choice of orbitals, shaking lowered two surface energies, by 12 and 23%.", "The slab is bare and stoichiometric. A learned potential (PET-OMat) chose its cut and starting positions, from which r²SCAN relaxed it, with its middle held. A reconstruction may have been missed.", "The values leave out spin–orbit coupling.", "The remaining notes are on the crystal's structure and ground state.", "The magnetic orders were compared without spin–orbit coupling, which is strong on Ru, and can change which is lowest.", "r²SCAN can choose the wrong magnetic order, or give one to a crystal that really has none."], "caution": "The crystal's structure or ground state is in some doubt; see the notes after the results.", "values": {"surface_energy_J_per_m2": 0.61, "ionisation_energy_eV": 3.55, "electron_affinity_eV": 2.16, "ionisation_energy_hse06_eV": 4.46, "electron_affinity_hse06_eV": 1.82, "gap_at_face_eV": 1.18, "filled_surface_states_above_valence_top_eV": 0.21, "tensile_surface_stress_averaged_over_directions_N_per_m": 0.7, "outer_atoms_move_out_from_slab_middle_A": {"O": 0.06, "Ba": {"least": -0.44, "greatest": -0.15}, "Cl": -0.25}, "moment_within_spheres_of_topmost_atoms_μB": {"Ru": 1.39}, "their_moment_within_spheres_in_the_crystal_μB": {"Ru": 1.42}}, "structure": {"cell": {"a": 5.825, "c": 15.143}, "sites": [["Ba", "2d", "1/3", "2/3", 0.081], ["Ba", "2d", "1/3", "2/3", 0.3644], ["Ba", "2d", "1/3", "2/3", 0.7863], ["Pt", "1a", 0, 0, 0], ["Ru", "2c", 0, 0, 0.1816], ["O", "6i", 0.1517, 0.8483, 0.9133], ["O", "6i", 0.1609, 0.8391, 0.2424], ["Cl", "2d", "1/3", "2/3", 0.5775]], "relaxed_in": "r²SCAN", "starting_structure": "a measured one from the Crystallography Open Database", "slab": {"atoms": 184, "thickness_A": 20.2, "surface_cell": {"a": 11.65, "b": 16.22, "gamma": 111.0}}}, "ground_state": {"method": "r²SCAN", "program": "dft", "energy_above_hull_meV_per_atom": 1, "magnetic_order": "antiferromagnetic"}, "notes_on_the_results": {"notes": ["The remaining notes are on the crystal's structure and ground state.", "A non-collinear magnetic order, of which none was calculated, is likely to be lower.", "Without a U, the gap in r²SCAN of a compound with moments on an open d shell can be several times too narrow."]}, "run_times": {"this_property": ["The learned potential PET-OMat, first guess at the structure, which DFT may not use (46 atoms): 13 s on 4 vCPUs (AMD EPYC).", "The learned potential PET-OMat, screening and relaxations of candidate slabs, 5 runs: from 8 s (at most 96 atoms) to 16 min (at most 200 atoms, 7 faces) on 16 vCPUs, summing to 31 min.", "r²SCAN relaxation in a fixed cell, 6 runs (spin-polarised, cell with vacuum): from 22 s (46 atoms, 6 k-points, 5 steps) to 7.7 min (138 atoms, 2 k-points, 8 steps) on 16 vCPUs, summing to 16 min.", "r²SCAN single point, 12 runs (spin-polarised): from 12 s (46 atoms, 6 k-points, cell with vacuum) to 5.1 min (138 atoms, 8 k-points, cell with vacuum) on 16 vCPUs (AMD EPYC), summing to 16 min.", "r²SCAN single point with band energies, 4 runs (spin-polarised): from 14 s (46 atoms, 10 k-points, bands at 1 k-point) to 11 min (138 atoms, 8 k-points, bands at 18 k-points, cell with vacuum) on 16 vCPUs (AMD EPYC), summing to 23 min.", "HSE06 single point with band energies (46 atoms, 10 k-points, bands at 3 k-points, spin-polarised): 1.9 min on 32 vCPUs (Intel Xeon).", "HSE06 single point, 3 runs (spin-polarised, cell with vacuum): from 2.5 min (46 atoms, 6 k-points) to 8.7 min (138 atoms, 2 k-points) on 16 vCPUs (AMD EPYC), summing to 17 min.", "Together these used 29 vCPU-hours.", "These runs were for 3 cuts of its faces together."]}}